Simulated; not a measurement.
{"formula": "TaCo3", "space_group": "R-3m", "property": "magnetic ordering temperature, exchange couplings and magnons", "method": {"name": "r²SCAN linear response, with a classical Monte Carlo", "program": "The DFT code and UppASD 6.0.2"}, "notes": ["The spins are turned slightly, with all the electrons free to relax, and the energy is mapped on E = −Σ J e·e over pairs of unit vectors, so a positive J favours parallel spins.", "The model leaves out anisotropy, which can hold a collinear order against a small gain.", "The Curie–Weiss temperature is much rougher than an ordering temperature, and can have the wrong sign where couplings compete.", "A coupling's neighbours are the number of such pairs that an atom of its first site has, on average.", "An element's sites are numbered as they come in the structure.", "The values leave out spin–orbit coupling.", "The remaining notes are on the crystal's structure and ground state.", "r²SCAN puts the magnetic metals Cr, Fe and Co too low in energy beside many of their compounds, so one that has been made can seem unstable, most of all where that element is among its competing phases.", "r²SCAN can give a metal moments that are too large, or that the real one lacks, and can choose the wrong order."], "caution": "Some of these results are doubtful; see the notes after them.", "values": {"curie_temperature_K": null, "mean_field_temperature_K": 289, "curie_weiss_temperature_K": 287, "model_keeps_the_order": false, "magnon_bandwidth_meV": null, "mean_spins_with_what_they_induce_μB": {"Co1": 0.75, "Co2": 0.56}, "chief_couplings": [{"pair": "Co2–Co2", "distance_Å": 2.43, "neighbours": 2, "J_meV": 3.7}, {"pair": "Co2–Co2", "distance_Å": 2.54, "neighbours": 2, "J_meV": 13.3}, {"pair": "Co2–Co2", "distance_Å": 2.7, "neighbours": 2, "J_meV": 5.9}, {"pair": "Co2–Co2", "distance_Å": 3.51, "neighbours": 1, "J_meV": 4.6}, {"pair": "Co1–Co2", "distance_Å": 2.52, "neighbours": 4, "J_meV": 10.6}, {"pair": "Co1–Co2", "distance_Å": 3.55, "neighbours": 2, "J_meV": 11.6}, {"pair": "Co1–Co2", "distance_Å": 4.87, "neighbours": 4, "J_meV": -4.3}, {"pair": "Co1–Co1", "distance_Å": 2.56, "neighbours": 4, "J_meV": 9.4}]}, "structure": {"cell": {"a": 5.13, "c": 18.709}, "sites": [["Ta", "3a", 0, 0, 0], ["Ta", "6c", 0, 0, 0.218], ["Co", "9e", 0.5, 0, 0], ["Co", "18h", 0.1753, 0.8247, 0.1102]], "relaxed_in": "r²SCAN", "starting_structure": "a measured one from the Crystallography Open Database"}, "ground_state": {"method": "r²SCAN", "program": "dft", "energy_above_hull_meV_per_atom": 21, "magnetic_order": "ferromagnetic"}, "notes_on_the_results": {"notes": ["In this calculation it is a metal. The moments on Ta1 (0.41 μB) and Ta2 (0.41 μB) count as induced, and not as spins. Induced moments are by Hirshfeld's partitioning.", "All of one atom's couplings add up to: Co1 +85.6, Co2 +67.4 meV. The model fades them out between 12 and 24 Å, and each sum is of the faded ones, though the chief couplings are given whole.", "Cooled in UppASD, the model ends in a spiral with a period of about 37 Å, 0.22 meV per spin below this order. That gain is 0.6% of the cooled state's energy. In that state the Co1–Co2 pairs at 2.52 Å that are parallel in this order have a mean cosine of +0.94, and the Co1–Co2 pairs at 4.87 Å that are parallel in this order have a mean cosine of +0.76.", "In a classical Monte Carlo (UppASD) the cooled state orders at 137 K, against 289 K in mean field. Since that state isn't the collinear order that was calculated, only the mean-field figure, which is nearly the same for both, is given as a value. Moments this small change their size as they turn, which the model leaves out, so the temperatures may be wrong by a factor of two or more.", "The response is on a k-mesh of 675 points, with a smearing of 0.1 eV.", "A metal's distant couplings converge slowly. In our test on 142 metals of up to 16 atoms, by the force theorem, a k-mesh 1.5 times as fine, with the couplings faded out by 36 Å, changed the mean-field temperature by a median 1%. It changed those stiffnesses and magnon speeds that we would give as values by a median 3%, and one in ten by over 14%, and it reversed the order's stability against small turns in 9 of the metals."]}, "run_times": {"this_property": ["r²SCAN single point (12 atoms, 128 k-points, spin-polarised, light settings): 18 s on 4 vCPUs (AMD EPYC).", "r²SCAN single point with exchange couplings (12 atoms, 675 k-points, spin-polarised): 17 min on 16 vCPUs (Intel Xeon).", "UppASD, classical Heisenberg Monte Carlo temperature scan with the model's ground state (9 spins and 16,545 couplings per cell, supercells of some thousands of spins): 11 min on 4 vCPUs (Intel Xeon).", "Together these used 5.4 vCPU-hours."]}}